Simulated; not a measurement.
{"material": "amorphous SiO₂/largely crystalline HfO₂ with an oxide layer of 50% Nb and 50% Sn", "family": "dipole layers between amorphous silica and largely crystalline hafnia", "design": {"dopant": "Sn", "codopant": "Nb", "share": 50}, "added_cations_1e14_per_cm2": {"Nb": 3.63, "Sn": 3.63}, "method": "Learned potentials made this structure. NEP89 quenched the two films, and PET-MAD relaxed them, and then, with every mass set to 25 u, melted the middle of the stack at 5000 K, held it at 3200 K for 4.5 ps, cooled it to 1400 K in 9 ps and then to 100 K, and relaxed it. r²SCAN at 500 eV (PAW, Γ point, dipole correction) then relaxed it for up to 12 steps, towards 0.12 eV/Å. Atoms tagged 0 stayed where the potentials put them, and those tagged 2 moved as one body. The undoped stacks' and crystalline oxides' values were calculated beforehand in the DFT code, with the same PAW files. A threshold shift is the vacuum step of a blank, which is the same stack with a layer of HfO₂, less this stack's.", "check_against_measurements": "This method missed its check: for six elements, differences between mean shifts were 0.32 V off, where 0.25 was allowed and predicting no change gives 0.44. That supports a large change's direction, and not its size. The other quantities are unchecked. No measured shift was compared for Nb. No measured shift was compared for Sn.", "limits": "There is no silicon channel, gate metal or fixed charge, and the layer was put at the interface by hand. The potentials have no explicit long-range electrostatics. PET-MAD's energies favour large dipoles more than r²SCAN's do, so it probably exaggerates differences between layers. The slab's free faces can set its gap. The melt's height is fixed by an assumed volume for each oxide, which the added thickness mostly repeats.", "note": "This is one small glass. Its step scatters from glass to glass by 0.6 to 1.2 V, depending on the layer, so only the mean of many is a prediction. A state's shares are as the DFT code divides it among the atoms, and another division would give other shares.", "zero_of_the_shifts": "The blank only adds HfO₂ to HfO₂, which should shift nothing, yet its vacuum step lies 0.26 ± 0.05 V from that of the stack with no layer, for an unknown cause. So the zero of these shifts is unsure by about that much, and those from the blank were mostly more negative than the measured ones. This layer's mean shift is negative from the blank and positive from the stack with no layer, so the calculation doesn't show which way it moves a threshold.", "threshold_shift_of_all_cells_V": {"mean": -0.095, "standard_error": 0.073, "cells": 119, "mean_from_the_stack_with_no_layer": 0.182}, "r2SCAN": {"vacuum_step_hafnia_less_silica_eV": 0.009, "slab_gap_eV": 1.542, "highest_filled_state_shares": {"O": 0.95, "Si": 0.0, "Hf": 0.05, "Sn": 0.0, "Nb": 0.0}, "lowest_empty_state_shares": {"O": 0.44, "Si": 0.03, "Hf": 0.02, "Sn": 0.17, "Nb": 0.35}, "threshold_shift_V": -1.437, "largest_force_left_eV_per_angstrom": 0.095, "dopants": {"Nb": {"effective_coordination_number": 4.73, "oxygen_bond_angstrom": 1.93, "share_of_its_oxygens_on_Si": 0.2, "share_of_its_oxygens_on_Hf": 0.65}, "Sn": {"effective_coordination_number": 5.0, "oxygen_bond_angstrom": 2.031, "share_of_its_oxygens_on_Si": 0.38, "share_of_its_oxygens_on_Hf": 0.62}}, "Si_O_Si_bridges": 42, "oxygens_on_one_Si": 12, "O_O_bonds": 0}, "structure_from_the_learned_potentials": {"cell_angstrom": [10.5, 10.5, 30.0], "elements": "O Si Si Si O O O Si O O O Si Si O Si O Si Si Si O Si O O Si O O O Si Si O O O O O Si O O Si O O Si O O O O Si O O Si O O O O Si O Si O O O Si Si O O Si O O O O O O O O O O O O O O O Hf O O O Hf O O O Hf O O Hf O Hf O O O O Hf O O O Hf O O Hf O O Hf Hf Hf O O O Hf O Hf O O O O O Hf Hf Hf Hf O O O Hf Hf O O Hf O O O Hf Hf Hf O Hf O O O O Sn O Sn O O Nb O O O O O O Nb Nb O O O Sn O Nb O O O Sn O", "tags": "00111100000110111001000110100110001110100111110011010100111110001101111012212111111212121221211121122221122121122121221212122111122212221121222111111111111111111111111111", "positions_angstrom": [[3.377, 3.662, 6.096], [4.443, 4.417, 7.08], [7.065, 6.375, 9.294], [4.663, 1.962, 11.868], [7.126, 6.551, 14.531], [8.031, 1.112, 16.981], [4.053, 10.207, 8.545], [3.452, 9.07, 7.542], [10.32, 10.194, 5.91], [0.429, 7.787, 7.193], [9.6, 4.135, 7.407], [6.049, 8.495, 11.877], [4.869, 10.215, 9.929], [0.727, 4.237, 5.452], [4.181, 5.867, 15.246], [4.142, 0.64, 11.085], [0.039, 8.522, 13.558], [1.226, 7.245, 8.541], [0.24, 4.218, 8.526], [2.128, 2.137, 16.397], [5.361, 7.169, 7.024], [0.87, 9.965, 8.364], [9.397, 2.346, 5.419], [9.824, 7.323, 10.879], [0.4, 1.348, 10.37], [4.699, 8.564, 6.638], [7.795, 1.513, 11.354], [9.644, 3.925, 5.82], [10.428, 0.563, 9.04], [3.507, 2.744, 12.695], [9.014, 10.357, 9.604], [4.219, 6.012, 6.957], [7.773, 5.666, 8.052], [6.551, 6.678, 6.032], [0.056, 2.796, 11.056], [6.132, 5.243, 10.001], [9.978, 3.736, 9.867], [0.819, 9.331, 6.864], [5.273, 9.092, 13.219], [2.749, 7.837, 8.379], [1.814, 3.294, 6.299], [6.3, 6.922, 12.105], [1.612, 7.108, 17.203], [7.352, 9.402, 11.557], [4.952, 5.385, 13.861], [2.74, 4.028, 12.074], [6.019, 4.172, 6.687], [0.948, 5.666, 8.637], [7.697, 0.13, 10.506], [6.36, 0.245, 9.58], [9.992, 1.498, 7.786], [9.626, 2.849, 12.424], [1.41, 1.772, 5.888], [4.834, 4.287, 10.038], [2.364, 9.515, 6.414], [7.235, 5.285, 6.542], [3.663, 10.406, 14.595], [1.507, 3.386, 11.309], [0.381, 7.863, 9.79], [1.358, 6.386, 12.66], [6.433, 5.79, 13.318], [4.112, 3.984, 8.605], [5.928, 7.349, 8.552], [10.37, 1.303, 6.205], [8.333, 6.961, 10.224], [1.336, 9.585, 13.706], [1.483, 3.366, 7.897], [0.144, 6.073, 11.592], [4.981, 8.761, 10.674], [7.754, 0.747, 14.072], [3.68, 4.849, 11.038], [8.346, 4.826, 5.426], [0.888, 4.226, 17.621], [3.427, 5.362, 22.764], [10.426, 0.111, 22.761], [8.732, 1.352, 20.841], [6.926, 7.889, 22.573], [5.86, 3.941, 17.454], [3.385, 6.95, 18.93], [5.281, 0.262, 19.369], [3.821, 1.805, 18.724], [7.418, 3.128, 14.848], [5.435, 9.414, 20.747], [10.427, 3.888, 24.149], [5.407, 1.732, 16.081], [8.675, 2.594, 24.521], [1.504, 3.998, 20.252], [1.676, 1.225, 23.043], [3.439, 4.551, 15.793], [5.176, 7.847, 24.529], [3.427, 3.886, 24.146], [8.892, 9.22, 20.175], [5.178, 1.224, 23.043], [10.285, 1.758, 18.617], [3.423, 4.39, 18.641], [4.085, 9.64, 18.142], [3.425, 2.635, 22.56], [8.52, 0.289, 18.993], [5.478, 6.639, 20.79], [1.68, 5.034, 24.58], [3.426, 0.108, 22.758], [8.676, 6.48, 23.061], [1.676, 2.594, 24.514], [8.774, 3.874, 20.245], [1.689, 5.661, 19.073], [8.677, 10.291, 24.577], [10.427, 5.364, 22.768], [6.899, 8.1, 20.354], [10.426, 9.144, 24.156], [3.88, 3.096, 17.092], [10.388, 1.208, 15.538], [5.177, 2.593, 24.515], [10.419, 2.639, 22.562], [1.794, 0.432, 15.415], [5.177, 5.033, 24.579], [10.274, 7.779, 20.538], [10.418, 7.891, 22.574], [8.674, 7.848, 24.535], [1.329, 9.004, 19.476], [6.925, 2.637, 22.561], [5.154, 6.357, 16.476], [8.676, 1.227, 23.046], [7.021, 3.017, 20.544], [5.179, 6.476, 23.057], [6.928, 3.886, 24.149], [10.31, 6.624, 18.873], [1.736, 1.598, 20.909], [9.584, 8.833, 14.792], [3.358, 2.829, 20.403], [3.427, 9.142, 24.152], [6.929, 5.362, 22.765], [1.678, 10.289, 24.574], [10.425, 2.751, 20.527], [5.176, 10.289, 24.575], [1.674, 7.848, 24.527], [8.678, 5.035, 24.581], [6.88, 7.389, 16.373], [5.113, 5.773, 19.05], [6.927, 9.142, 24.155], [2.427, 7.52, 12.125], [1.677, 6.477, 23.057], [6.928, 0.109, 22.761], [3.424, 7.887, 22.572], [8.573, 6.816, 20.996], [0.621, 7.054, 13.945], [3.259, 8.642, 13.556], [3.369, 7.241, 14.893], [5.727, 0.279, 14.626], [9.823, 8.453, 12.097], [6.798, 9.371, 15.7], [0.084, 2.737, 17.056], [7.129, 4.394, 12.672], [1.689, 9.614, 16.733], [2.115, 5.051, 13.144], [8.907, 3.56, 16.906], [8.676, 6.698, 16.549], [6.88, 1.779, 18.961], [7.771, 2.592, 12.968], [2.573, 8.611, 18.228], [5.104, 1.607, 20.951], [6.611, 7.045, 18.49], [9.407, 9.491, 17.394], [10.208, 7.648, 17.136], [5.758, 1.651, 13.028], [7.119, 2.8, 16.658], [5.318, 2.9, 10.732], [6.89, 9.696, 18.727], [1.443, 6.564, 20.875], [8.734, 10.377, 15.628], [5.376, 4.102, 20.233]]}, "structure_after_r2SCAN": {"cell_angstrom": [10.5, 10.5, 30.0], "elements": "O Si Si Si O O O Si O O O Si Si O Si O Si Si Si O Si O O Si O O O Si Si O O O O O Si O O Si O O Si O O O O Si O O Si O O O O Si O Si O O O Si Si O O Si O O O O O O O O O O O O O O O Hf O O O Hf O O O Hf O O Hf O Hf O O O O Hf O O O Hf O O Hf O O Hf Hf Hf O O O Hf O Hf O O O O O Hf Hf Hf Hf O O O Hf Hf O O Hf O O O Hf Hf Hf O Hf O O O O Sn O Sn O O Nb O O O O O O Nb Nb O O O Sn O Nb O O O Sn O", "tags": "00111100000110111001000110100110001110100111110011010100111110001101111012212111111212121221211121122221122121122121221212122111122212221121222111111111111111111111111111", "positions_angstrom": [[3.377, 3.662, 6.096], [4.443, 4.417, 7.08], [7.073, 6.377, 9.296], [4.694, 1.977, 11.859], [7.268, 6.591, 14.423], [8.218, 1.181, 16.868], [4.053, 10.207, 8.545], [3.452, 9.07, 7.542], [10.32, 10.194, 5.91], [0.429, 7.787, 7.193], [9.6, 4.135, 7.407], [6.11, 8.515, 11.837], [4.886, 10.229, 9.923], [0.727, 4.237, 5.452], [4.292, 6.005, 15.196], [4.168, 0.638, 11.099], [0.146, 8.61, 13.453], [1.226, 7.245, 8.541], [0.24, 4.218, 8.526], [2.288, 2.245, 16.27], [5.361, 7.169, 7.024], [0.87, 9.965, 8.364], [9.397, 2.346, 5.419], [9.846, 7.325, 10.861], [0.42, 1.34, 10.363], [4.699, 8.564, 6.638], [7.853, 1.552, 11.29], [9.644, 3.925, 5.82], [10.428, 0.563, 9.04], [3.534, 2.759, 12.686], [9.017, 10.355, 9.562], [4.219, 6.012, 6.957], [7.773, 5.666, 8.052], [6.551, 6.678, 6.032], [0.1, 2.796, 11.042], [6.146, 5.236, 9.982], [9.993, 3.732, 9.866], [0.819, 9.331, 6.864], [5.376, 9.094, 13.193], [2.749, 7.837, 8.379], [1.814, 3.294, 6.299], [6.368, 6.943, 12.022], [1.8, 7.226, 17.064], [7.399, 9.424, 11.5], [5.031, 5.482, 13.812], [2.765, 4.039, 12.054], [6.019, 4.172, 6.687], [0.948, 5.666, 8.637], [7.716, 0.171, 10.472], [6.366, 0.27, 9.557], [9.992, 1.498, 7.786], [9.712, 2.855, 12.419], [1.41, 1.772, 5.888], [4.847, 4.294, 10.029], [2.364, 9.515, 6.414], [7.235, 5.285, 6.542], [3.788, 10.517, 14.448], [1.568, 3.375, 11.249], [0.388, 7.876, 9.769], [1.431, 6.427, 12.62], [6.514, 5.832, 13.251], [4.112, 3.984, 8.605], [5.928, 7.349, 8.552], [10.37, 1.303, 6.205], [8.363, 6.949, 10.204], [1.448, 9.668, 13.538], [1.483, 3.366, 7.897], [0.195, 6.099, 11.574], [5.011, 8.775, 10.657], [7.836, 0.752, 13.946], [3.709, 4.87, 11.033], [8.346, 4.826, 5.426], [1.067, 4.351, 17.487], [3.655, 5.561, 22.617], [10.654, 0.31, 22.614], [8.92, 1.543, 20.673], [7.154, 8.088, 22.426], [5.992, 4.092, 17.289], [3.587, 7.112, 18.766], [5.467, 0.418, 19.234], [3.994, 1.963, 18.605], [7.619, 3.106, 14.774], [5.595, 9.574, 20.592], [10.655, 4.087, 24.002], [5.576, 1.822, 16.006], [8.903, 2.793, 24.374], [1.705, 4.176, 20.128], [1.905, 1.423, 22.896], [3.525, 4.713, 15.748], [5.404, 8.045, 24.382], [3.655, 4.085, 23.999], [9.143, 9.404, 20.03], [5.406, 1.422, 22.896], [10.506, 1.91, 18.464], [3.621, 4.537, 18.554], [4.281, 9.818, 17.961], [3.653, 2.834, 22.413], [8.765, 0.449, 18.857], [5.686, 6.841, 20.636], [1.908, 5.233, 24.433], [3.655, 0.307, 22.611], [8.905, 6.679, 22.914], [1.904, 2.793, 24.367], [9.01, 4.061, 20.1], [1.893, 5.837, 18.949], [8.905, 10.49, 24.43], [10.656, 5.563, 22.621], [7.112, 8.285, 20.234], [10.654, 9.342, 24.009], [4.036, 3.24, 17.002], [10.528, 1.323, 15.365], [5.405, 2.792, 24.368], [10.647, 2.838, 22.415], [1.929, 0.58, 15.249], [5.405, 5.232, 24.432], [10.495, 7.95, 20.399], [10.646, 8.089, 22.428], [8.902, 8.046, 24.388], [1.522, 9.142, 19.262], [7.153, 2.836, 22.414], [5.302, 6.513, 16.383], [8.904, 1.426, 22.899], [7.258, 3.206, 20.403], [5.407, 6.674, 22.91], [7.156, 4.085, 24.002], [10.499, 6.752, 18.75], [1.959, 1.775, 20.754], [9.688, 8.947, 14.662], [3.548, 3.001, 20.283], [3.655, 9.341, 24.006], [7.157, 5.561, 22.618], [1.906, 10.488, 24.427], [10.64, 2.932, 20.384], [5.404, 10.488, 24.428], [1.902, 8.046, 24.38], [8.907, 5.234, 24.434], [7.083, 7.475, 16.254], [5.321, 5.96, 18.916], [7.155, 9.34, 24.008], [2.53, 7.521, 12.072], [1.905, 6.675, 22.91], [7.156, 0.308, 22.614], [3.652, 8.086, 22.425], [8.791, 7.01, 20.843], [0.721, 7.151, 13.883], [3.35, 8.719, 13.456], [3.467, 7.363, 14.826], [5.847, 0.337, 14.584], [9.868, 8.488, 12.031], [6.932, 9.443, 15.634], [0.27, 2.882, 16.898], [7.172, 4.428, 12.619], [1.86, 9.719, 16.52], [2.122, 5.058, 13.114], [9.047, 3.666, 16.786], [8.899, 6.809, 16.385], [7.107, 2.049, 18.724], [7.842, 2.636, 12.938], [2.781, 8.758, 18.033], [5.359, 1.802, 20.783], [6.845, 7.206, 18.347], [9.603, 9.607, 17.263], [10.403, 7.772, 17.022], [5.815, 1.695, 12.992], [7.281, 2.882, 16.672], [5.32, 2.899, 10.698], [7.107, 9.9, 18.651], [1.674, 6.748, 20.721], [8.895, 10.494, 15.5], [5.65, 4.305, 20.066]]}, "run_times": ["melt and quench of 2 cells with the learned potential PET-MAD, 64 runs (170 atoms): 2,131 to 8,545 s each on 4 vCPUs (AMD EPYC, Intel Xeon).", "r²SCAN relaxation, 128 runs (170 atoms): 104 to 881 s each on 16 vCPUs (AMD EPYC, Intel Xeon).", "HSE06 single point, 3 runs (170 atoms): 659 to 1,040 s each on 16 vCPUs (AMD EPYC, Intel Xeon)."]}